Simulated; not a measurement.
{"formula": "Mg5Ni6Al", "space_group": "Immm", "property": "magnetic ground state among collinear orders", "method": {"name": "r²SCAN", "program": "dft", "known_error": "On metals of V to Ni other than oxides and halides in our tests, it told rightly whether a magnet has a net moment or is an antiferromagnet in 82 of 96, made strong magnets' net moments 14% too large on average, and gave moments to 13 of 22 that have no magnetic order. Its competing phases and elements may have used any of our builds. Put on one zero, their energies agreed within 0.13 meV per atom in nine of ten, but about one magnetic run in fifty ended in another state."}, "notes": ["The moments are spins alone, and a site's is that within a sphere whose radius is about 0.4 of its atom's shortest bond.", "A label such as Ni1 counts that element's sites, in the structure's order.", "The polarisation is averaged over about 0.1 eV.", "Moments that are too large can reverse the polarisation's sign, as they do in iron.", "In our tests r²SCAN made most magnetic metals' net moments too large, a few by over half. A weak moment can be several times too large, and even a large one may not be real."], "caution": "Some of these results are doubtful; see the notes after them.", "values": {"magnetic_order": "ferromagnetic", "kind_of_order_is_decided_in_this_method": true, "net_moment_μB_per_formula_unit": 1.6, "magnetisation_T": 0.12, "site_moments_μB": {"Ni1": 0.32, "Ni2": 0.33}, "spin_polarisation_at_fermi_level_percent": 8, "list_of_orders": [{"order": "parallel spins", "energy_meV_per_magnetic_atom": 0}, {"order": "no moments", "energy_meV_per_magnetic_atom": 3.3}]}, "structure": {"cell": {"a": 4.225, "b": 5.991, "c": 12.666}, "sites": [["Mg", "2a", 0, 0, 0], ["Mg", "4i", 0, 0, 0.3278], ["Mg", "4j", 0.5, 0, 0.1647], ["Ni", "4h", 0, 0.2298, 0.5], ["Ni", "8l", 0, 0.2609, 0.1602], ["Al", "2d", 0.5, 0, 0.5]], "relaxed_in": "r²SCAN", "starting_structure": "a calculated one from the Alexandria database"}, "ground_state": {"method": "r²SCAN", "program": "dft", "energy_above_hull_meV_per_atom": 48}, "notes_on_the_results": {"notes": ["By their coarse meshes of k-points, the list's energies can be several meV off.", "DFT often gives a metal weak moments that the real one lacks, so this one's may not be real.", "This is the lowest state found from 27 collinear starts. The list's distances and energies, per Ni, are from rougher runs with fewer k-points, on the structure relaxed from parallel spins. With the full k-points, and relaxed only where that promised a gain, the best other state lies 9.4 meV per Ni higher."]}}